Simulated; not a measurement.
{"property": "binding energies and charge levels of a defect pair", "host": "In₀.₅Ga₀.₅As, with In and Ga in alternate (001) planes (the real alloy is mostly random)", "formula": "InGaAs2", "space_group": "P-4m2", "defect": "C on a site of As next to Zn on a site of Ga", "symbol": "C_As–Zn_Ga", "method": "The defects' values and the gaps are calculated by DFT, and not measured. The main ones are the hybrid HSE06's, with r²SCAN's beside them where those were obtained. The program is the DFT code, a plane-wave PAW code, at 420 eV, with one mean-value k-point in each supercell. In every functional the cell is held at r²SCAN's lattice, and the host's sites and the distances between them are r²SCAN's. At each charge r²SCAN relaxed many starts in the small cell (sites, bonds made or broken, spins and random moves), and the best of those in the main cell. HSE06 then relaxed the best few at the charges that might be stable, with further starts where a carrier might settle on one atom. In the main cell the lowest states' energies add r²SCAN's change from that k-point to a 2×2×2 mesh. Charged cells have Kumagai and Oba's correction (Phys. Rev. B 89, 195205), by our own code, with the static permittivity. Band edges are the perfect crystal's in the same functional, a hybrid's from a coarse mesh plus r²SCAN's change to a fine one, and they aren't shifted to the measured gap. As a check of the size, r²SCAN's lowest structures were relaxed again in the large cell. There is no spin–orbit coupling, dispersion term or vibrational energy. Each run's spin is collinear and fixed. Open shells with no net spin were tried only on dangling bonds in a covalent crystal, or where some moments had turned over by themselves. Holes on separate anions were mostly tried only with parallel spins, so their net spin is undecided.", "known_error": "Against 60 measured levels of pairs, most of them in Si and none a deep one in an oxide, this method's HSE06 missed by 0.09 eV on average and by at most 0.42, so close levels or spins may be in the wrong order, and 14 of the 60 came out metastable or at or beyond a band's edge. Against 18 measured binding energies HSE06 missed by 0.21 eV on average and by at most 0.74, nearly always binding too strongly. Other functionals' values weren't checked against measurements. Levels in wide-gap oxides and nitrides are probably less sure, since they move with the share of exact exchange. The large cell moved about 95% of r²SCAN's levels and bindings by 0.09 eV or less, though it tends to move a layered host's further. Searching 61 defects again, with three times the random moves, found a lower state in HSE06 for 5 of them, by 0.2 to 0.5 eV, and at 7 of 183 stable charges.", "definitions": "The two parts are nearest neighbours of their kinds of site, and an interstitial lies beside its partner or on an atom beside it. A binding energy is the separate parts' energy less the pair's, so it's positive where they attract. At a fixed charge the parts share it in the cheapest way that their counted states allow, which may leave a hole (h⁺) or an electron (e⁻) to the crystal. At a given Fermi level each has its own stable charge, and electrons come and go at that level. A neutral defect is the lowest of its neutral state and its charged ones with their carriers given to the crystal, at the band's edge or self-trapped. Each charge has the lowest sites, shape and spin that were found for it, so a level may join states on unlike sites. Levels are thermodynamic. Stable charges, structures and unlabelled values are HSE06's. A level at or just beyond an edge is of a localised state, and may lie inside the real gap, above all where HSE06's is too narrow. Another functional's values are for the same charges, from its own valence band, and may lie outside its own gap. They're left out where no such state was obtained in it, or its lowest isn't counted. A state isn't counted if a carrier has over 30% of its weight spread on the far half of the atoms, so shallow, hydrogen-like levels are missing, and such a donor or acceptor shows as charged across the gap. Nor is one in which the host breaks down at an extreme charge, by joining its anions with more holes than the parts bring or by further atoms leaving their sites, though most that have a milder charge's shape do count, as do most pairs with v_O at +2. Such states weren't searched in full. A state's energy is its cell's less the perfect cell's, with its electrons exchanged at the valence band's top and no reservoir for its atoms. Its nearest atoms are in Å from its middle. An atom's moment is the spin in its share of the cell, which can be a neighbour's dangling bond's. A small v is a vacancy.", "notes_with_values_in_HSE06_unless_they_name_another_method": [], "band_gap_eV": {"HSE06": 0.63, "r2SCAN": 0.29}, "binding_energies": {"at_fixed_charge": [{"reaction": "C_As(-1) + Zn_Ga(-1) → C_As–Zn_Ga(-2)", "binding_eV": {"HSE06": -0.4, "r2SCAN": -0.39, "r2SCAN_in_the_large_cell": -0.38}}], "by_fermi_level_in_HSE06": [{"fermi_level": "the valence band's top", "reaction": "C_As(-1) + Zn_Ga(-1) → C_As–Zn_Ga(-2)", "binding_eV": {"HSE06": -0.4}}, {"fermi_level": "mid-gap", "reaction": "C_As(-1) + Zn_Ga(-1) → C_As–Zn_Ga(-2)", "binding_eV": {"HSE06": -0.4}}, {"fermi_level": "the conduction band's bottom", "reaction": "C_As(-1) + Zn_Ga(-1) → C_As–Zn_Ga(-2)", "binding_eV": {"HSE06": -0.4}}], "between_neutral_defects_in_HSE06": {"binding_eV": {"HSE06": -0.4}, "with_their_carriers_in_the_crystal": ["C_As–Zn_Ga(-2)", "C_As(-1)", "Zn_Ga(-1)"]}, "further_apart_in_r2SCAN": {"charge": -2, "about": "Some pairings beyond nearest neighbours, on the nearest pair's kinds of site, each relaxed once at its spin, with no search. A negative energy means that it's bound more strongly.", "pairings": [{"sites_apart_Å": 4.84, "energy_above_the_nearest_pair_eV": {"r2SCAN": -0.15}}, {"sites_apart_Å": 5.01, "energy_above_the_nearest_pair_eV": {"r2SCAN": -0.14}}]}}, "stable_charges_in_HSE06": [-2], "charge_transition_levels": [], "levels_at_or_just_beyond_an_edge_in_HSE06": [{"transition": "(-1/-2)", "above_valence_band_eV": {"HSE06": -0.09, "r2SCAN": -0.27, "r2SCAN_in_the_large_cell": -0.3}, "below_conduction_band_in_HSE06_eV": 0.71}], "parts_alone": {"C_As": {"stable_charges_in_HSE06": [-1], "charge_transition_levels": []}, "Zn_Ga": {"stable_charges_in_HSE06": [-1], "charge_transition_levels": []}}, "states": [{"method": "HSE06, with r²SCAN's change to the finer mesh in its energy", "charge": 0, "stable_for_fermi_levels_eV": null, "net_spin_μB": 0, "structure": "One As lies between the sites, with 1 C at 2.09 Å, 1 Ga at 2.46 Å and 2 In at 2.61 Å. One Zn lies 0.53 Å from a 4-fold site of Ga, with 3 As at 2.41 to 2.42 Å. One C lies between the sites, with 1 Ga at 1.99 Å, 1 As at 2.09 Å and 2 In at 2.23 Å. A 4-fold site of As is empty, 3.24 Å from the As, 3.01 Å from the Zn and 1.20 Å from the C. A 4-fold site of As is empty, 1.03 Å from the As, 6.87 Å from the Zn and 3.06 Å from the C. The two empty sites are 4.15 Å apart.", "energy_eV": {"HSE06": 5076.16}, "of_which_Kumagai_Oba_correction_eV": 0}, {"method": "HSE06, with r²SCAN's change to the finer mesh in its energy", "charge": -1, "stable_for_fermi_levels_eV": null, "net_spin_μB": 1, "structure": "One Zn lies 0.35 Å from a 4-fold site of Ga, with 3 As at 2.43 Å. One C lies 0.53 Å from a 4-fold site of As, with 1 Ga at 1.98 Å and 2 In at 2.18 Å. Those two atoms are 3.36 Å apart. Its largest moments, in μB, are 0.78 on C.", "energy_eV": {"HSE06": 5075.739}, "of_which_Kumagai_Oba_correction_eV": 0.126}, {"method": "HSE06, with r²SCAN's change to the finer mesh in its energy", "charge": -2, "stable_for_fermi_levels_eV": [0.0, 0.63], "net_spin_μB": 0, "structure": "One Zn lies 0.52 Å from a 4-fold site of Ga, with 1 C at 2.05 Å and 3 As at 2.57 to 2.63 Å. One C lies on a 4-fold site of As, with 1 Ga at 2.00 Å, 1 Zn at 2.05 Å and 2 In at 2.20 Å. Those two atoms are 2.05 Å apart.", "energy_eV": {"HSE06": 5075.652}, "of_which_Kumagai_Oba_correction_eV": 0.414, "nearest_atoms": ["Zn -0.85 0.00 0.57", "C 0.85 0.00 -0.57", "Ga 2.49 0.00 0.57", "In 0.79 1.76 -1.88", "In 0.79 -1.76 -1.88", "As -1.28 -2.02 2.11", "As -1.28 2.01 2.11", "As -3.26 0.00 -0.48"]}], "search": {"charges_tried": [-4, -3, -2, -1, 0], "r2SCAN_relaxations_in_the_small_cell": 248, "r2SCAN_relaxations_in_the_main_cell": 20, "HSE06_relaxations": 4}, "host_crystal": {"lattice": "relaxed in r²SCAN", "primitive_cell_Å": ["4.1527 0.0000 0.0000", "0.0000 4.1527 0.0000", "0.0000 0.0000 5.9236"], "atoms_Å": ["In 0.0000 0.0000 0.0000", "Ga 2.0764 2.0764 2.9618", "As 0.0000 2.0764 1.5987", "As 2.0764 0.0000 4.3249"], "static_permittivity_in_r2SCAN_xx_yy_zz": [13.7, 13.7, 13.3], "supercells": {"small": {"atoms": 64, "nearest_image_Å": 11.7}, "main": {"atoms": 216, "nearest_image_Å": 17.6, "matrix": [[3, -3, 0], [3, 3, 0], [0, 0, 3]], "k_point": [0.23, -0.23, -0.25]}, "large": {"atoms": 408, "nearest_image_Å": 24.2}}}, "run_times": ["search of many r²SCAN relaxations, four at a time, in the small cell, 9 runs (64 atoms): 1,494 to 3,343 s each on 16 vCPUs (AMD EPYC, Intel Xeon).", "r²SCAN relaxation, in the main cell, 22 runs: 7 to 27 s each on one H100.", "r²SCAN relaxation, in the main cell: 456 s on 16 vCPUs (AMD EPYC).", "HSE06 band edges, in the primitive cell (4 atoms): 13 s on 32 vCPUs (AMD EPYC).", "r²SCAN band edges, in the primitive cell, 2 runs (4 atoms): 5 to 14 s each on 32 vCPUs (AMD EPYC).", "HSE06 relaxation, in the main cell, 5 runs: 20 to 43 s each on one H100.", "r²SCAN single point, in the main cell on 2×2×2 k-points, 12 runs: 12 to 22 s each on one H100.", "r²SCAN single point, in the main cell, 4 runs: 6 to 9 s each on one H100.", "r²SCAN relaxation, in the large cell, 3 runs: 15 to 35 s each on one H100."]}